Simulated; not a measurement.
{"material": "amorphous Si₅₃B₂₃Ge₁₅Zr₉ oxide", "family": "silicate glasses and oxynitrides", "design": {"base": "Si", "second": "Zr", "second_percent": 9, "third": "B", "third_percent": 23, "fourth": "Ge", "fourth_percent": 15, "nitrogen": 0}, "nominal_atomic_percent": {"B": 7.97, "Ge": 5.2, "O": 65.34, "Si": 18.37, "Zr": 3.12}, "method": "One cell of this glass, which learned potentials quenched from the melt and DFT then relaxed. One cell's values scatter about the glass's. Springs kept the hot anions from pairing. So fast a quench leaves more disorder than a real glass has, and the composition may really crystallise or unmix. VASP then calculated the cells in r²SCAN+rVV10 at one k-point, without spin. A cell counts as relaxed if no force is over 0.15 eV/Å. A learned potential proposes how the ions follow a strain or a field, and directions in which it slides are pinned. That can leave one cell's modulus a fifth too high. The moduli are Voigt's averages, an upper bound. Neighbours are counted within 1.32 times the cation's usual distance to its three nearest anions, and their means are over the cations. The mean bond length averages each kind of bond's median. The formation energy is from the elements' crystals and molecules, whose runs had their own cutoff and k-meshes, with no correction. The electrons' responses are plain r²SCAN's. The spectrum is of independent electrons on a finer mesh, with the empty bands raised by HSE06's shift. Tauc's line is fitted where α is 30,000 to 200,000 per cm, and no gap is given where it ends well below the cells' lowest transitions. The index is at 633 nm, from ε∞ in a finite field, with that spectrum's dispersion.", "check_against_measurements": {"summary": "Against measurements on dense films and bulk glasses of oxides and oxynitrides, this method's mean error, and its root-mean-square error in a change, were: density 1% low and 5% (45 cases); Young's modulus 18% low and 21% (29 cases); index 1% high and 3% (34 cases); dielectric constant κ 3% low and 37% (76 cases); Tauc gap 13% low and 23% (31 cases, and 1 with no value). Over amorphous materials of all sorts, they were 1% high and 2% for 50 bond lengths, and 1% high and 13% for 53 coordination numbers. No formation energy or thermal conductivity was compared.", "properties": {"density": {"bar": "met", "least_change_taken_as_resolved": "12%"}, "Young's modulus": {"bar": "missed, with an error in a change of 21% (23% among films), against a bar of 11% and 64% for predicting no change", "least_change_taken_as_resolved": "26%"}, "refractive index": {"bar": "missed, with an error in a change of 4.1% among films, against a bar of 3.5% and 19% for predicting no change", "least_change_taken_as_resolved": "7%"}, "dielectric constant κ": {"bar": "missed, with an error in a change of 37% (45% among films), against a bar of 15% and 90% for predicting no change", "least_change_taken_as_resolved": "57%"}, "Tauc gap": {"bar": "missed, with an error in a change of 23%, against a bar of 9% and 39% for predicting no change", "least_change_taken_as_resolved": "26%"}, "mean bond length": {"bar": "missed, with an error in a change of 2.7% among films, against a bar of 2% and 22% for predicting no change", "least_change_taken_as_resolved": "4%"}, "mean coordination number": {"bar": "missed, with an error in a change of 13% (15% among films), against a bar of 10% and 69% for predicting no change", "least_change_taken_as_resolved": "17%"}}}, "atoms_in_the_cell": {"B": 8, "Ge": 5, "O": 64, "Si": 18, "Zr": 3}, "density_g_per_cm3": 2.651, "youngs_modulus_gpa": 55.335, "mean_coordination": 3.882, "mean_bond_length_angstrom": 1.643, "formation_energy_ev_per_atom": -2.726, "static_dielectric_constant": 5.355, "refractive_index": 1.548, "tauc_gap_ev": 6.326, "bulk_modulus_gpa": 35.898, "shear_modulus_gpa": 22.257, "electronic_dielectric_constant": 2.361, "hse06_gap_between_levels_at_gamma_ev": 5.493, "failures": [], "structure_from_the_learned_potential": {"cubic_cell_side_angstrom": 11.228, "positions_angstrom": {"B": [[9.918, 2.572, 3.903], [5.421, 9.78, 4.403], [7.804, 6.378, 2.438], [8.795, 5.22, 6.993], [9.172, 1.82, 8.317], [8.044, 3.655, 5.171], [6.441, 10.994, 1.507], [1.817, 3.557, 9.779]], "Ge": [[4.305, 10.231, 10.822], [10.318, 2.893, 10.701], [3.716, 1.531, 9.002], [10.134, 10.437, 7.251], [9.349, 11.177, 0.764]], "O": [[7.684, 10.722, 1.037], [7.001, 6.515, 3.543], [5.384, 10.301, 0.973], [1.598, 4.717, 9.144], [9.117, 10.267, 5.837], [10.406, 10.765, 2.065], [7.826, 7.326, 1.448], [1.229, 1.734, 5.863], [9.795, 5.927, 6.443], [5.239, 1.889, 8.274], [4.705, 4.192, 3.378], [3.793, 0.713, 10.575], [6.419, 10.421, 5.076], [9.564, 7.573, 10.572], [2.844, 3.613, 1.499], [1.41, 10.995, 3.559], [1.587, 11.018, 0.464], [1.161, 8.496, 1.513], [6.974, 3.391, 4.384], [7.251, 9.94, 7.545], [10.14, 3.373, 2.834], [6.25, 0.609, 2.569], [8.55, 5.264, 2.365], [0.568, 10.575, 6.853], [5.37, 8.478, 4.145], [9.926, 9.058, 8.333], [8.6, 5.265, 8.335], [7.437, 5.857, 10.54], [3.11, 9.026, 11.046], [5.139, 10.03, 9.333], [0.317, 4.304, 5.36], [11.168, 5.807, 2.166], [3.671, 1.135, 2.188], [2.699, 5.806, 3.025], [5.516, 6.516, 5.804], [9.979, 4.324, 0.347], [4.905, 1.849, 4.516], [6.876, 3.518, 9.652], [7.899, 1.952, 7.803], [0.201, 6.947, 4.689], [9.428, 10.216, 10.509], [2.348, 3.758, 6.848], [3.07, 2.976, 9.802], [2.801, 10.78, 5.743], [0.778, 1.75, 1.956], [2.399, 3.365, 4.133], [9.712, 2.843, 9.07], [9.194, 2.968, 4.995], [0.585, 9.021, 10.242], [9.891, 0.682, 8.171], [2.42, 8.602, 4.046], [6.043, 5.496, 8.203], [5.028, 4.019, 6.092], [0.891, 2.816, 10.519], [2.505, 0.806, 8.02], [1.117, 6.144, 7.033], [4.327, 10.559, 3.858], [3.659, 5.814, 7.591], [9.554, 1.606, 0.343], [7.132, 8.427, 10.403], [7.559, 8.14, 5.554], [7.009, 0.874, 9.979], [7.898, 4.536, 6.208], [10.458, 1.313, 3.97]], "Si": [[3.121, 4.264, 2.938], [1.76, 0.411, 6.628], [0.047, 5.863, 5.829], [5.087, 5.429, 6.913], [7.235, 5.029, 9.178], [1.569, 3.283, 5.501], [2.57, 10.13, 4.277], [8.016, 7.273, 11.058], [0.183, 0.584, 2.868], [6.389, 7.344, 4.754], [10.257, 8.894, 9.932], [5.38, 3.418, 4.62], [6.728, 2.074, 8.952], [7.597, 9.694, 6.001], [4.794, 0.872, 3.252], [10.029, 4.728, 1.951], [2.2, 5.152, 7.667], [1.567, 9.426, 0.28]], "Zr": [[7.103, 10.136, 9.472], [2.362, 1.75, 0.829], [1.267, 7.143, 2.992]]}}, "structure_relaxed_by_dft": {"cubic_cell_side_angstrom": 11.216, "positions_angstrom": {"B": [[9.911, 2.56, 3.901], [5.413, 9.767, 4.406], [7.807, 6.377, 2.453], [8.773, 5.213, 6.995], [9.189, 1.82, 8.302], [8.029, 3.632, 5.183], [6.436, 10.981, 1.495], [1.823, 3.563, 9.76]], "Ge": [[4.289, 10.219, 10.792], [10.319, 2.897, 10.682], [3.722, 1.537, 8.981], [10.127, 10.43, 7.234], [9.342, 11.165, 0.75]], "O": [[7.688, 10.706, 1.048], [7.008, 6.508, 3.56], [5.388, 10.292, 0.937], [1.584, 4.728, 9.137], [9.116, 10.273, 5.81], [10.403, 10.739, 2.05], [7.83, 7.329, 1.464], [1.215, 1.732, 5.854], [9.76, 5.912, 6.411], [5.249, 1.897, 8.258], [4.695, 4.179, 3.384], [3.792, 0.725, 10.562], [6.406, 10.418, 5.076], [9.543, 7.567, 10.564], [2.835, 3.614, 1.494], [1.416, 10.976, 3.549], [1.584, 11.015, 0.446], [1.141, 8.506, 1.519], [6.961, 3.378, 4.387], [7.278, 9.961, 7.542], [10.139, 3.359, 2.829], [6.235, 0.6, 2.564], [8.561, 5.266, 2.378], [0.576, 10.547, 6.824], [5.362, 8.462, 4.155], [9.922, 9.04, 8.307], [8.587, 5.285, 8.34], [7.418, 5.85, 10.553], [3.102, 9.008, 11.043], [5.116, 10.033, 9.291], [0.315, 4.31, 5.335], [11.175, 5.79, 2.166], [3.66, 1.134, 2.186], [2.69, 5.802, 3.045], [5.524, 6.497, 5.814], [9.967, 4.32, 0.349], [4.887, 1.836, 4.525], [6.902, 3.505, 9.65], [7.906, 1.929, 7.798], [0.179, 6.959, 4.674], [9.405, 10.202, 10.481], [2.325, 3.761, 6.846], [3.08, 2.99, 9.769], [2.812, 10.783, 5.734], [0.774, 1.743, 1.941], [2.395, 3.35, 4.129], [9.726, 2.856, 9.044], [9.19, 2.963, 4.992], [0.576, 9.013, 10.229], [9.927, 0.692, 8.156], [2.432, 8.585, 4.056], [6.023, 5.473, 8.217], [5.01, 4.004, 6.1], [0.903, 2.813, 10.504], [2.492, 0.814, 8.017], [1.095, 6.145, 7.015], [4.321, 10.541, 3.847], [3.642, 5.816, 7.577], [9.543, 1.602, 0.314], [7.107, 8.417, 10.4], [7.551, 8.142, 5.564], [6.995, 0.869, 9.986], [7.878, 4.497, 6.235], [10.446, 1.295, 3.961]], "Si": [[3.112, 4.257, 2.941], [1.757, 0.412, 6.62], [0.027, 5.864, 5.81], [5.075, 5.416, 6.921], [7.227, 5.025, 9.189], [1.558, 3.28, 5.495], [2.577, 10.117, 4.274], [7.999, 7.27, 11.062], [0.186, 0.572, 2.856], [6.387, 7.334, 4.766], [10.239, 8.878, 9.907], [5.368, 3.404, 4.627], [6.736, 2.066, 8.946], [7.595, 9.703, 5.993], [4.783, 0.869, 3.25], [10.028, 4.716, 1.955], [2.18, 5.162, 7.659], [1.558, 9.419, 0.274]], "Zr": [[7.084, 10.125, 9.47], [2.362, 1.756, 0.818], [1.262, 7.144, 2.994]]}}, "run_times": ["melt and quench on the learned potential PET-MAD-S 1.6 (with VASP's single points, to correct its pressure), 6 runs (98 to 101 atoms): 6,378 to 16,834 s each on 4 vCPUs (AMD EPYC, Intel Xeon).", "r²SCAN+rVV10 relaxation in VASP, 6 runs (98 to 101 atoms): 401 to 1,385 s each on 16 vCPUs (AMD EPYC, Intel Xeon).", "r²SCAN response to a field in VASP, 4 runs (98 atoms): 1,730 to 3,724 s each on 16 vCPUs (AMD EPYC).", "r²SCAN response to a field in VASP (again, by damped steps, as the Born charges had missed their sum rule) (98 atoms): 2,982 s on 16 vCPUs (AMD EPYC).", "r²SCAN+rVV10 force constants in VASP, 4 runs (98 atoms): 1,242 to 1,732 s each on 16 vCPUs (AMD EPYC).", "r²SCAN+rVV10 elastic constants in VASP, 6 runs (98 to 101 atoms): 1,840 to 3,839 s each on 16 vCPUs (AMD EPYC, Intel Xeon).", "HSE06 levels in VASP, 4 runs (98 atoms): 141 to 267 s each on 16 vCPUs (AMD EPYC, Intel Xeon).", "r²SCAN optical spectrum in VASP, 4 runs (98 atoms): 717 to 821 s each on 16 vCPUs (AMD EPYC)."]}